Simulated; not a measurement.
{"formula": "La2Rh2In", "space_group": "P4/mbm", "property": "surface energy and work function", "of": {"face": "(1 1 0)", "terminations": ["La, with 2 In at 0.87 Å beneath it as cut", "Rh, with La2Rh2 at 1.48 Å beneath it as cut"]}, "method": {"name": "r²SCAN on a slab", "program": "dft", "known_error": "In our r²SCAN tests, work functions were 0.2 eV too low on average and up to 0.7 (37 faces of 16 crystals), and five elements' mean surface energies within 21% of measurement; compounds' are untested."}, "notes": ["The surface stress is rough: in our test on one face of a metal, it went from 0.8 to 1.9 N/m with the mesh and the thickness.", "The cut breaks 13.9 La–Rh (2.89 to 3.09 Å), 9.3 La–In (3.47 Å), 9.3 Rh–In (2.98 Å) and 2.3 La–La (3.70 Å) bonds per nm², for the two new faces together.", "The slab's two sides differ, so its energy and stress are their means, and any pair of numbers is in the order of the terminations.", "The slab is bare and stoichiometric. A learned potential (PET-OMat) chose its cut and starting positions, from which r²SCAN relaxed it, with its middle held. A reconstruction may have been missed, and no other thickness was tried."], "caution": "Some of these results are doubtful; see the notes after them.", "structure": {"cell": {"a": 7.676, "c": 3.969}, "sites": [["La", "4g", 0.1703, 0.6703, 0], ["Rh", "4h", 0.3639, 0.8639, 0.5], ["In", "2b", 0, 0, 0.5]], "relaxed_in": "r²SCAN", "starting_structure": "a calculated one from the Materials Project", "slab": {"atoms": 30, "thickness_A": 16.3, "surface_cell": {"a": 3.97, "b": 10.86, "gamma": 90.0}}}, "values": {"mean_surface_energy_J_per_m2": 1.04, "work_function_eV": [2.85, 3.48], "mean_tensile_surface_stress_averaged_over_directions_N_per_m": 0.6, "outer_atoms_move_out_from_slab_middle_A": [{"La": -0.03}, {"Rh": -0.64}]}, "ground_state": {"method": "r²SCAN", "program": "dft", "energy_above_hull_meV_per_atom": 37, "magnetic_order": "none"}, "notes_on_the_results": {"notes": ["Another cut of this face, which the learned potential puts about as low or lower, wasn't calculated to the end or failed a check."]}, "run_times": {"this_property": ["The learned potential PET-OMat, first guess at the structure, which DFT may not use (10 atoms): 11 s on 4 vCPUs (AMD EPYC).", "The learned potential PET-OMat, screening and relaxations of candidate slabs, 4 runs (at most 112 atoms): from 49 s (1 face) to 3.6 min (11 faces) on 16 vCPUs, summing to 6.5 min.", "r²SCAN relaxation in a fixed cell, 5 runs (cell with vacuum): from 79 s (30 atoms, 40 k-points, 6 steps) to 2.3 min (30 atoms, 40 k-points, 9 steps) on 16 vCPUs (AMD EPYC), summing to 8.8 min.", "r²SCAN single point, 9 runs: from 27 s (10 atoms, 1,008 k-points) to 2.1 min (40 atoms, 56 k-points, cell with vacuum) on 16 vCPUs (AMD EPYC), summing to 9.7 min.", "Together these used 6.7 vCPU-hours.", "These runs were for 5 cuts of its faces together."]}}